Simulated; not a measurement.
{"formula": "C5H10Br2O2", "space_group": "P2_1/c", "property": "band gap", "method": {"name": "HSE06, without phonons or spin–orbit coupling, but for the values that name the coupling", "program": "dft", "known_error": "In our tests on crystals of molecules or rare-gas atoms, HSE06's gap was 2 to 4.6 eV narrower than our G₀W₀'s and 3.8 narrower than one measured band gap, though 0.3 above one edge of absorption."}, "notes": ["HSE06's band edges were sought on its k-mesh, at points where the ground state's bands lie at or near their edges, and where its own levels pointed to a narrower gap. So a place that symmetry doesn't fix is usually taken from those bands, and is only rough.", "Coordinates of k are in the reciprocal axes of the conventional cell."], "structure": {"cell": {"a": 5.51, "b": 9.421, "c": 15.408, "beta": 102.91}, "sites": [["C", "4e", 0.008, 0.2255, 0.4858], ["C", "4e", 0.0213, 0.3173, 0.4063], ["C", "4e", 0.2308, 0.5255, 0.7149], ["C", "4e", 0.2412, 0.6392, 0.6452], ["C", "4e", 0.3939, 0.7345, 0.1866], ["H", "4e", 0.0693, 0.717, 0.4654], ["H", "4e", 0.0937, 0.6272, 0.0328], ["H", "4e", 0.1092, 0.2425, 0.8607], ["H", "4e", 0.1409, 0.0705, 0.1842], ["H", "4e", 0.2649, 0.512, 0.5424], ["H", "4e", 0.3245, 0.0652, 0.9202], ["H", "4e", 0.3014, 0.679, 0.2323], ["H", "4e", 0.4183, 0.5038, 0.7525], ["H", "4e", 0.4235, 0.6604, 0.1355], ["H", "4e", 0.4252, 0.2288, 0.7758], ["O", "4e", 0.1592, 0.0569, 0.9343], ["O", "4e", 0.3743, 0.5724, 0.5866], ["Br", "4e", 0.0418, 0.5808, 0.8038], ["Br", "4e", 0.3449, 0.1676, 0.5485]], "relaxed_in": "r²SCAN+rVV10", "starting_structure": "a measured one from the Crystallography Open Database"}, "values": {"band_gap_eV": 6.22, "gap_type": "indirect", "valence_top_at": "zone-boundary point k = (0.5, 0, 0)", "conduction_bottom_at": "Γ", "least_direct_gap_eV": 6.27, "least_direct_gap_at": "near k = (0.41, 0, −0.69)", "band_gap_with_spin_orbit_eV": 6.18}, "ground_state": {"method": "r²SCAN+rVV10", "program": "dft", "energy_above_hull_meV_per_atom": 150, "band_gap_eV": 5.16, "magnetic_order": "none"}, "notes_on_the_results": {"notes": ["The gap with spin–orbit coupling is HSE06's, less the 0.04 eV that the coupling takes from the gap in r²SCAN on this structure."]}, "run_times": {"this_property": ["HSE06 single point with band energies (76 atoms, 6 k-points, bands at 3 k-points): 4.2 min on 16 vCPUs (AMD EPYC).", "r²SCAN single point, 2 runs (76 atoms): 20 s (16 k-points) and 45 s (48 k-points) on 16 vCPUs (Intel Xeon).", "r²SCAN single point with band energies, 4 runs (76 atoms, 16 k-points): from 19 s (bands at 10 k-points) to 54 s (bands at 62 k-points) on 16 vCPUs, summing to 2.1 min.", "r²SCAN+SOC single point with band energies (76 atoms, 16 k-points, with a search for the band edges): 88 min on 16 vCPUs (Intel Xeon).", "Together these used 25 vCPU-hours.", "Of these, the runs added for a study of the band edges with spin–orbit coupling used 24 vCPU-hours."]}}